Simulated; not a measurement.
{"formula": "Ni2TiIn", "space_group": "P4/mmm", "property": "orbital make-up of the electronic states", "method": {"name": "r²SCAN, with Löwdin's projections of the states", "program": "our DFT code", "known_error": "In our tests on 61 crystals, our DFT code and VASP agreed within 0.05 eV on a centre and 1 point on a share nine times in ten, but another choice of orbitals often changes a share by 10 to 60% of itself, and typically moves a centre by 0.1 eV, or by 0.3 for an early metal's d and 0.7 for a metal's p."}, "notes": ["Our DFT code projects the states on free atoms' orbitals, made orthogonal by Löwdin's method, and our own script averages over energy, so counts and shares are approximate.", "A shell's centre is the mean energy of the middle 80% of its filled states, over all its element's atoms, and its marks are the means around their 10% and 90% points. Its count includes its share of the bonds, so a formally empty shell has one too.", "Energies are from the Fermi level, and states are counted down to −12 eV, or −17 for Ti 3d, In 5s and In 5p. A shell may have gaps between its marks, so its centre is a mean and needn't be a level. Weight in a distant band can pull a mark far out, and the centre too.", "Densities of states are of both spins, and are converged to about 5%, except beside narrow peaks and in dips. Those at the Fermi level are averaged over about 0.1 eV, so beside a steep edge they take in its tail.", "The rest of the states lies in shells that aren't named, such as most elements' outer s, or in no orbital, as between the atoms. Most metals' empty p shells aren't projected on, so their neighbours' counts and shares take in part of that weight.", "These states are calculated without spin–orbit coupling, which would split In 5p."], "caution": "The crystal's structure or ground state is in some doubt; see the notes after the results.", "values": {"filled_shells": {"Ni 3d": {"electrons_per_atom": 8.9, "centre_eV": -2.12, "lower_mark_eV": -3.3, "upper_mark_eV": -1.0}, "Ti 3d": {"electrons_per_atom": 2.9, "centre_eV": -2.42, "lower_mark_eV": -4.0, "upper_mark_eV": -0.4}, "In 5s": {"electrons_per_atom": 1.1, "centre_eV": -6.44, "lower_mark_eV": -9.4, "upper_mark_eV": -2.6}, "In 5p": {"electrons_per_atom": 2.5, "centre_eV": -3.72, "lower_mark_eV": -7.6, "upper_mark_eV": -0.7}}, "states_at_the_fermi_level_per_eV_per_atom": 0.5, "mean_states_per_eV_per_atom_in_ranges_from_the_fermi_level": {"−1.5 to 0 eV": 0.97, "−0.3 to 0 eV": 0.71, "0 to 0.3 eV": 0.38, "0 to 1.5 eV": 0.69}, "shares_at_the_fermi_level_percent": {"Ni 3d": 40, "Ti 3d": 33, "In 5p": 13, "In 5s": 3, "the rest": 11}, "states_at_the_fermi_level_per_eV_per_atom_of_its_element": {"Ni 3d": 0.39, "Ti 3d": 0.65, "In 5s": 0.05, "In 5p": 0.27}}, "structure": {"cell": {"a": 3.071, "c": 6.068}, "sites": [["Ni", "2g", 0, 0, 0.2124], ["Ti", "1c", 0.5, 0.5, 0], ["In", "1d", 0.5, 0.5, 0.5]], "relaxed_in": "r²SCAN", "starting_structure": "a calculated one from the Open Quantum Materials Database"}, "ground_state": {"method": "r²SCAN", "program": "our DFT code", "energy_above_hull_meV_per_atom": 40, "magnetic_order": "none"}, "notes_on_the_results": {"notes": ["Within 1.5 eV of the Fermi level the density of states, per eV and atom and averaged over about 0.1 eV, is highest (2.72) at −1.45 eV. It stays above half of that from −2.98 to −1.27 eV, which reaches beyond those 1.5 eV. Within 1.5 eV of the Fermi level it is lowest (0.37) at +0.30 eV.", "The remaining notes are on the crystal's structure and ground state.", "Another structure of this formula, one from the Materials Project in space group Fm-3m, lies 19 meV per atom below the crystal."]}, "run_times": {"this_property": ["Our DFT code, r²SCAN single point with density of states (4 atoms, 864 k-points, 4,851-point k-mesh for the density of states): 26 s on 4 vCPUs (AMD EPYC)."]}}